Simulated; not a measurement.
{"step": "TiCpCl* → Ti(Cp)* + Cl*", "abbreviations": {"Cp": "cyclopentadienyl, C5H5"}, "face": "C49-TiSi₂(021)", "about": "Part of a network of reactions for the thermal atomic layer deposition of TiSi2 on itself. The slab was cut from the crystal at rev-vdW-DF2's lattice (a = 3.537, b = 13.585, c = 3.572 Å), and is 8.6 Å thick, with its lowest 56% of atoms held and Si outermost. In rev-vdW-DF2 it had the lowest surface energy, by only 0.1%, of 34 endings of 9 low-index faces that aren't polar, each in its smallest cell, at chemical potentials midway between those of the film's equilibria with its two neighbouring solids. In rev-vdW-DF2's tests of this slab with Cl, CO and an adatom, a finer k-mesh than the energies' moved an energy of adsorption by up to 0.010 eV (0.7%), a wider cell (where the site was the same) by 0.01 eV (0.8%), and more held layers by 0.04 eV (3.3%), where the percentages are of those energies' mean size. By rev-vdW-DF2's static energies this ending would take up more Si even at the film's Si-poor limit, so a lone fragment here binds to a face that would probably be partly covered. The solid TiSi2 of a cycle's reactions is the usual form, against which this one's static energy is -0.015 eV an atom in rev-vdW-DF2. The film is taken to be this form of the crystal, though it may grow in another, or be amorphous.", "method": "Plane-wave PAW DFT in our DFT code. rev-vdW-DF2 made the structures and vibrations, from starts that learned potentials proposed, and r²SCAN+rVV10, optB88-vdW and RPBE are single points on those structures. optB88-vdW is close kin to rev-vdW-DF2, so their agreement shows little, and RPBE has no dispersion, so it binds large fragments too weakly. A star marks what is adsorbed. Each fragment is alone in its cell on a clean face, where a film that grows is crowded and rough. Energies are electronic, with no zero-point energy unless they say so. The slab is Ti30Si60, with its lowest 50 atoms held, in a cell of 1.36 nm² by 25 Å, with a dipole correction. Its k-mesh is 2×2 shifted for structures and 3×3 for energies, which are extrapolated from a Gaussian smearing of 0.2 eV. Each energy had a search for lower electronic states. rev-vdW-DF2's also tested for a magnet, and the other methods have spin only where it found one. Wavenumbers are with the slab held still, so by the reduced mass the stretch of a bond to one of its atoms is too low, by up to about half where that atom is much the lighter. Reactants and products are each at their lowest found, and apart, from runs that aren't among those timed here. Atoms count as bonded within 1.22 times the sum of their covalent radii plus 0.1 Å, and hollows of different stacking aren't told apart.", "search": "The learned potential PET-MAD began 18 scans and 40 guesses with the bonds half made, and refined the lowest, which it also tried at 24 other places. Another learned potential climbed from 32 copies of the lowest tops. A second search began from a low pose of TiCpCl* that DFT had relaxed, and DFT also tried pulling that apart. DFT tried 5 of the lowest paths, and a lower one may exist. Moves between sites and conformers are taken to be faster than the step. One calculator jumped between all these structures, which is the likely cause of any warning on its trajectory's energy.", "known_errors": ["Against 15 barriers of small molecules on Ru, Rh, Ir and NiAl, derived from measurements (three are those of functionals that match molecular beams, one of them RPBE), the mean absolute error was 0.41 eV (46% of the mean size) in rev-vdW-DF2, 0.50 (55%) in r²SCAN+rVV10, 0.35 (39%) in optB88-vdW and 0.16 (18%) in RPBE. On average rev-vdW-DF2 put the 7 from the gas 0.56 eV (77%) too low, the 5 splittings on the surface 0.29 eV (31%) too low and the 3 recombinations 0.28 eV (22%) too high. In rev-vdW-DF2, 29 differences between them of over 0.2 eV (0.87 on average) were 58% off, and 86% had the right sign. So rev-vdW-DF2 missed our pass mark (0.2 eV and 25%, with differences under 50% off and 85% right in sign). RPBE met it. Trends between faces are barely tested. No measured case had a halogen, a precursor or a large ligand, or was on Mo or a silicide.", "In all 26 whole reactions that were checked against tabulated enthalpies (of metal halides, carbonyls and RuO₄), all four methods put the way from the gaseous precursor to the film too far uphill, by a mean 1.6 to 1.9 eV a molecule (47% to 57% of the mean size). Their spread doesn't show this error, and how it's shared among the steps is unknown.", "A random 162 steps were searched again on PET-MAD alone, about three times as hard and from another seed. In rev-vdW-DF2 its top was over 0.1 eV lower (about 14% of a typical barrier) in 24, and that much higher in 11. Only 10 of the lower ones were converged saddles that lead to the products, and those were at most 0.5 eV lower.", "As a test of the program alone, VASP made r²SCAN+rVV10 single points on the same structures for 1099 steps of smaller fragments without spin. Its barriers differed from our DFT code's by a mean 0.004 eV (0.6% of their mean size), and by at most 0.03."], "outcome": "The top is a saddle that was converged on DFT's forces, with a negative curvature along its mode. DFT relaxations from its two sides gave the structures before and after it. Those could stop at 0.05 eV/Å, so either may be a shelf and no true minimum.", "top_above_the_reactants_eV": {"rev-vdW-DF2": 0.6, "r²SCAN+rVV10": 0.69, "optB88-vdW": 0.6, "RPBE": 0.49, "range": "0.20 eV, 34% of their mean size (0.09 eV without RPBE)"}, "reaction_energy_eV": {"rev-vdW-DF2": -0.25, "r²SCAN+rVV10": -0.27, "optB88-vdW": -0.16, "RPBE": -0.49, "range": "0.33 eV, 113% of their mean size (0.11 eV without RPBE)", "signs": "agree"}, "rates": {"about": "By transition-state theory, at kT/h over the highest in free energy of the top and the two sides, with no tunnelling, diffusion or count of equivalent paths. Where two fragments meet, a constant is per site, and is to be multiplied by both coverages. The adsorbate's atoms vibrate harmonically on a rigid slab, with imaginary modes and those under 50 cm⁻¹ raised to that, which understates the entropy of what is loosely bound.", "°C": [200, 300, 400], "forward": {"rev-vdW-DF2_zero_point_change_to_the_top_eV": -0.02, "rev-vdW-DF2_prefactor_over_the_top_at_300_°C_per_s": "6.7e+12", "log10_rate_constant_per_s": {"rev-vdW-DF2": [6.6, 7.7, 8.5], "r²SCAN+rVV10": [5.6, 6.9, 7.8], "optB88-vdW": [6.6, 7.7, 8.5], "RPBE": [7.8, 8.7, 9.3], "range": [2.2, 1.8, 1.5], "range_without_RPBE": [1.0, 0.8, 0.7]}}, "backward": {"rev-vdW-DF2_zero_point_change_to_the_top_eV": -0.01, "rev-vdW-DF2_prefactor_over_the_top_at_300_°C_per_s": "2.9e+12", "log10_rate_constant_per_s": {"rev-vdW-DF2": [3.4, 5.0, 6.1], "r²SCAN+rVV10": [2.3, 4.1, 5.3], "optB88-vdW": [4.4, 5.8, 6.8], "RPBE": [2.1, 3.9, 5.2], "range": [2.3, 1.9, 1.6], "range_without_RPBE": [2.1, 1.7, 1.5]}}}, "in_rev-vdW-DF2": {"apart": {"TiCpCl*": "Ti to 3 Si and 3 Ti; Cl to 2 Ti", "Ti(Cp)*": "Ti to 4 Si and 2 Ti", "Cl*": "Cl to 1 Si and 1 Ti"}, "along_the_path": {"before": {"eV_against_the_top_on_the_structures_mesh": 0.0, "parting_Ti1–Cl12_Å": 2.66, "bonded": "Ti to 3 Si and 2 Ti; Cl to 1 Ti"}, "top": {"eV_against_the_top_on_the_structures_mesh": 0.0, "parting_Ti1–Cl12_Å": 2.74, "bonded": "Ti to 3 Si and 2 Ti; Cl to 1 Ti"}, "after": {"eV_against_the_top_on_the_structures_mesh": -0.6, "parting_Ti1–Cl12_Å": 3.87, "bonded": "Ti to 4 Si and 2 Ti; Cl to 1 Si and 2 Ti"}}, "at_the_top": {"bonds_to_the_slab_Å": {"Ti1–Si(s)": [2.5, 2.6, 2.83], "Ti1–Ti(s)": [2.96, 3.2], "Cl12–Ti(s)": [2.38]}, "own_bonds_Å": {"Ti1–C2": 2.36, "Ti1–C4": 2.39, "C2–C4": 1.42, "Ti1–C6": 2.39, "C4–C6": 1.42, "Ti1–C8": 2.35, "C6–C8": 1.42, "Ti1–C10": 2.34, "C2–C10": 1.43, "C8–C10": 1.42, "Ti1–Cl12": 2.74}, "bader_charge_e": 0.3, "bader_charges_e": {"Ti1": 1.33, "C2": -0.13, "C4": -0.13, "C6": -0.14, "C8": -0.15, "C10": -0.14, "Cl12": -0.66}, "work_function_eV": {"clean": 4.95, "with_it": 4.44}, "d_band_centre_of_the_bonded_atoms_when_clean_eV": 1.01, "largest_move_of_a_slab_atom_Å": 1.17, "wavenumbers_cm-1": "32 48 54 92 123 141 162 193 249 312 319 376 589 593 791 798 819 825 827 886 895 1001 1008 1051 1056 1117 1248 1353 1358 1417 1427 3126 3132 3141 3145 3156", "structure_Å": "Ti1 0.00 0.00 0.94; C2 0.07 -1.09 3.03; H3 0.70 -1.97 3.15; C4 -1.29 -1.10 2.63; H5 -1.89 -1.97 2.40; C6 -1.73 0.25 2.57; H7 -2.75 0.58 2.35; C8 -0.64 1.09 2.92; H9 -0.66 2.18 2.95; C10 0.47 0.26 3.22; H11 1.46 0.60 3.51; Cl12 2.67 -0.56 1.15; Si(s) -0.33 -0.14 -1.87; Ti(s) -0.50 2.43 -1.08; Ti(s) 2.16 0.12 -1.08; Si(s) -2.19 0.48 -0.39; Si(s) 0.31 -2.17 -0.26"}}, "doubts": ["Some of these results are doubtful; see the notes after them."], "notes_on_the_results": {"doubts": ["TiCpCl* moves an atom of the slab by 1.51 Å, so it doesn't simply lie on the face as that was cut.", "On a rigid slab the saddle has no imaginary mode, so its lowest one is left out of the rates.", "The top moves an atom of the slab by 1.17 Å, so it doesn't simply lie on the face as that was cut."]}, "run_times": ["a search for a fragment's poses with the learned potential PET-MAD (102 atoms): 778 s on 16 vCPUs (AMD EPYC).", "a search for a step's saddles with the learned potential PET-MAD, 2 runs (102 atoms): 854 to 1,572 s each on 16 vCPUs (AMD EPYC, Intel Xeon).", "rev-vdW-DF2 search for a saddle and its ends in our DFT code, with the learned potential PET-MAD choosing the steps, 4 runs (102 atoms): 664 to 3,663 s each on 16 vCPUs (AMD EPYC, Intel Xeon).", "rev-vdW-DF2 relaxation of a slab in our DFT code (90 atoms): 52 s on 16 vCPUs (Intel Xeon).", "rev-vdW-DF2 single point on a slab in our DFT code, with a search for lower electronic states, 3 runs (90 to 102 atoms): 31 to 394 s each on 16 vCPUs (AMD EPYC, Intel Xeon).", "r²SCAN+rVV10 single point on a slab in our DFT code, with a search for lower electronic states, 2 runs (90 to 102 atoms): 119 to 497 s each on 16 vCPUs (AMD EPYC, Intel Xeon).", "optB88-vdW single point on a slab in our DFT code, with a search for lower electronic states, 2 runs (90 to 102 atoms): 33 to 116 s each on 16 vCPUs (AMD EPYC, Intel Xeon).", "RPBE single point on a slab in our DFT code, with a search for lower electronic states, 2 runs (90 to 102 atoms): 44 to 127 s each on 16 vCPUs (AMD EPYC, Intel Xeon).", "searches for saddles and their ends with a learned potential, and not DFT (102 atoms): 20 s on one shared H100.", "rev-vdW-DF2 force constants of an adsorbate by finite differences in our DFT code, 2 runs (102 atoms): 648 to 784 s each on 16 vCPUs (AMD EPYC)."]}